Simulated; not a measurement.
{"formula": "NaSi3BO8", "space_group": "P-1", "property": "the elastic constants, and the bulk, shear and Young's moduli, in HSE06+D3", "method": {"name": "small strains in HSE06, starting from the crystal as relaxed in HSE06+D3", "program": "dft", "run_in": "HSE06+D3", "as_run": ["The DFT code strained the relaxed crystal in HSE06+D3. Its stresses are corrected for a coarse k-mesh by runs of r²SCAN+rVV10."], "by_quantity": ["bulk modulus: HSE06+D3, Hill's mean"], "in_general": "The crystal is relaxed in HSE06, with D3 dispersion if its ground state is in HSE06+D3 or has layers, chains or molecules, and strained slightly along each independent direction, in its magnetic order. Each cell's atoms are relaxed on a coarse k-mesh, and r²SCAN's change of stress on a fine one corrects for that, except in magnetic, correlated or nearly gapless insulators. The moduli are Hill's means at 0 K. The DFT code relaxes the crystal and each strained cell's atoms, and gives the stresses. Our own scripts combine them and fit the constants."}, "notes": ["The DFT code strained the relaxed crystal in HSE06+D3. Its stresses are corrected for a coarse k-mesh by runs of r²SCAN+rVV10."], "structure": {"cell": {"a": 6.782, "b": 7.144, "c": 7.391, "alpha": 115.73, "beta": 100.56, "gamma": 106.89}, "sites": [["Na", "2i", 0.1319, 0.2619, 0.2474], ["Si", "2i", 0.2092, 0.8163, 0.1961], ["Si", "2i", 0.3201, 0.8009, 0.6006], ["Si", "2i", 0.3539, 0.543, 0.8166], ["B", "2i", 0.2219, 0.1719, 0.8526], ["O", "2i", 0.004, 0.1421, 0.8723], ["O", "2i", 0.2027, 0.7079, 0.3485], ["O", "2i", 0.2141, 0.9412, 0.7532], ["O", "2i", 0.2344, 0.6493, 0.9799], ["O", "2i", 0.2711, 0.2743, 0.7266], ["O", "2i", 0.2756, 0.5665, 0.6064], ["O", "2i", 0.3826, 0.3144, 0.075], ["O", "2i", 0.417, 0.064, 0.3266]], "relaxed_in": "HSE06+D3", "starting_structure": "a measured one from the Crystallography Open Database"}, "values": {"bulk_modulus_in_HSE06+D3_in_GPa": 80, "shear_modulus_in_HSE06+D3_in_GPa": 52, "Young's_modulus_in_HSE06+D3_in_GPa": 128}, "notes_on_the_results": {"notes": ["Elastic constants in GPa (atoms relaxed under strains of about 1%, x along a and y in the plane of a and b): C₁₁ = 235, C₁₂ = 13.9, C₁₃ = 53.0, C₂₂ = 179, C₂₃ = 48.8, C₃₃ = 124, C₄₄ = 60.8, C₅₅ = 42.0, C₆₆ = 40.6, C₁₄ = 1.6, C₁₅ = 15.1, C₁₆ = 8.7, C₂₄ = −33.2, C₂₅ = 7.3, C₂₆ = −11.9, C₃₄ = −20.9, C₃₅ = 6.7, C₃₆ = 5.8, C₄₅ = −0.2, C₄₆ = 8.1, C₅₆ = −3.1.", "A polycrystal, by Hill's mean: bulk modulus 79.7 GPa, shear modulus 52.0 GPa, Young's modulus 128 GPa, Poisson's ratio 0.23.", "Held at HSE06+D3's lattice and not its own, and with its atoms relaxed, r²SCAN+rVV10 gives a bulk modulus of 80.8 GPa and a shear modulus of 51.2 GPa."]}, "run_times": {"this_calculation": ["r²SCAN+rVV10 relaxation in a fixed cell for the elastic constants, 13 runs (26 atoms, 64 k-points): from 13 s (5 steps) to 47 s (6 steps) on 16 vCPUs, summing to 4.7 min.", "HSE06+D3 relaxation in a fixed cell for the elastic constants, 12 runs (26 atoms, 18 k-points): from 12 s (3 steps) to 45 s (4 steps) on 16 vCPUs, summing to 4.6 min.", "r²SCAN+rVV10 single point for the elastic constants, 12 runs (26 atoms, 18 k-points): 6 to 7 s each on 4 vCPUs (AMD EPYC), summing to 79 s.", "r²SCAN+rVV10 single point for the elastic constants, 12 runs (26 atoms, 64 k-points): 6 to 19 s each on 16 vCPUs, summing to 2.1 min.", "Together these used 3.1 vCPU-hours."]}}